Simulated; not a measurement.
{"formula": "KHgNiCl6", "space_group": "C2", "property": "effective masses", "method": {"name": "r²SCAN+U+rVV10 without spin–orbit coupling or phonons, as the bare bands' conductivity masses, averaged over each edge's carriers at 300 K", "program": "The DFT code and BoltzTraP2 26.3.1"}, "notes": ["A carrier's mass is the harmonic mean over directions.", "The distance to the next band is the least at one k-point, among the states within 0.1 eV of the edge.", "A density-of-states mass is that of one band with both spins which would hold as many carriers.", "The moments are held in their order, which a real crystal may have lost at 300 K. Another order, even of nearly the same energy, can halve or double a heavy mass.", "These masses can depend strongly on the U, and with the same U two codes differed by a quarter in one of our tests. Real carriers in such a crystal may hop as small polarons, which are left out.", "Coordinates of k are in the reciprocal axes of the conventional cell.", "The remaining notes are on the crystal's structure and ground state.", "In our tests on five chlorides and bromides, the gap in r²SCAN with a U was up to 1.5 eV too narrow.", "r²SCAN+U+rVV10 can choose the wrong magnetic order, or give one to a crystal that really has none."], "caution": "Some of these results are doubtful; see the notes after them.", "values": {"electron_mass_mₑ": 4.1, "electron_masses_by_direction_mₑ": {"along b": 2.3, "along a": 4.0, "normal to the ab plane": 24}, "electron_density_of_states_mass_mₑ": 4.0, "effective_density_of_conduction_states_at_300_K_per_cm3": 2e+20, "conduction_bottom_at": "near k = (0, 0.63, 0.46)", "distance_to_the_next_conduction_band_of_its_spin_eV": 3.69, "distance_to_the_conduction_bottom_of_the_other_spin_eV": 3.06, "hole_mass_mₑ": 5.0, "hole_masses_by_direction_mₑ": {"at 3° from a": 2.7, "along b": 5.1, "at 3° from the normal to the ab plane": 30}, "hole_density_of_states_mass_mₑ": 3.4, "effective_density_of_valence_states_at_300_K_per_cm3": 1.5e+20, "valence_top_at": "zone-boundary point k = (0, 0, 0.5)", "distance_to_the_next_valence_band_of_its_spin_eV": 0.12, "distance_to_the_valence_top_of_the_other_spin_eV": 0.11}, "structure": {"cell": {"a": 6.736, "b": 10.764, "c": 6.71, "beta": 92.98}, "sites": [["K", "2a", 0, 0, 0], ["Hg", "2b", 0, 0.6756, 0.5], ["Ni", "2b", 0, 0.3321, 0.5], ["Cl", "4c", 0.1273, 0.4933, 0.7134], ["Cl", "4c", 0.1652, 0.195, 0.721], ["Cl", "4c", 0.2076, 0.8283, 0.7042]], "relaxed_in": "r²SCAN+U+rVV10 (U = 2.4 eV on Ni)", "starting_structure": "a calculated one from the Alexandria database"}, "ground_state": {"method": "r²SCAN+U+rVV10", "program": "dft", "energy_above_hull_meV_per_atom": 113, "magnetic_order": "ferromagnetic", "kind_of_order_is_decided_in_this_method": false}, "notes_on_the_results": {"notes": ["The gap of these bands, 0.13 eV, is well under HSE06's, 0.56, but HSE06 can overstate the gaps of such compounds, so either may be the nearer.", "The real crystal may be a metal, without these band edges.", "The remaining notes are on the crystal's structure and ground state.", "The magnetic order is undecided, since the lowest states are too close to rank with confidence."], "on_the_method": {"known_error": "We have no test on magnets or on bands as narrow as its electrons' and holes', whose masses depend strongly on the functional and the U, and whose real carriers often hop as small polarons."}}, "run_times": {"this_property": ["r²SCAN+U+rVV10 single point with band energies, 6 runs (9 atoms, 192 k-points, spin-polarised): from 25 s (bands at 1 k-point) to 81 s (bands at 320 k-points) on 16 vCPUs (Intel Xeon), summing to 5.8 min.", "BoltzTraP2, band interpolation and Boltzmann transport (9 atoms, 7 bands, 584 irreducible k-points): 8 s on 4 vCPUs (Intel Xeon).", "Together these used 93 vCPU-minutes."]}}